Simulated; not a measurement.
{"formula": "RbCu2ZrCl8", "space_group": "P-1", "property": "orbital make-up of the electronic states", "method": {"name": "r²SCAN+U+rVV10 (U = 3 eV on Cu), with Löwdin's projections of the states", "program": "our DFT code", "known_error": "In our tests on eleven compounds of Cr to Ni, VASP's U, which acts on other orbitals than our DFT code's, gave the d states 1 to 9 points more of the valence edge, in one made the lowest empty state another band's, and moved the d states' centre up by up to 0.4 eV and the anion's p down by up to 0.6 in the five where those were compared, while another choice of orbitals often changes a share by 10 to 60% of itself."}, "notes": ["Our DFT code projects the states on free atoms' orbitals, made orthogonal by Löwdin's method, and our own script averages over energy, so counts and shares are approximate.", "A shell's centre is the mean energy of the middle 80% of its filled states, over all its element's atoms, and its marks are the means around their 10% and 90% points. Its count includes its share of the bonds, so a formally empty shell has one too.", "Energies are from the valence-band top, and states are counted down to −12 eV, or −17 for Rb 4p, Zr 4d and Cl 3p. A shell may have gaps between its marks, so its centre is a mean and needn't be a level. Weight in a distant band can pull a mark far out, and the centre too.", "The U lowers the filled states of the shell that it acts on and raises the empty ones, so these figures depend on its size.", "The shares of the highest filled and the lowest empty state are means over any states that are degenerate with them. Those within 0.3 eV can differ, since a flatter band nearby can outweigh that state.", "The rest of the states lies in shells that aren't named, such as most elements' outer s, or in no orbital, as between the atoms. Most metals' empty p shells aren't projected on, so their neighbours' counts and shares take in part of that weight.", "These states are calculated without spin–orbit coupling, which would split Rb 4p.", "The remaining notes are on the crystal's structure and ground state.", "In our tests on five chlorides and bromides, the gap in r²SCAN with a U was up to 1.5 eV too narrow.", "r²SCAN+U+rVV10 can choose the wrong magnetic order, or give one to a crystal that really has none."], "caution": "The crystal's structure or ground state is in some doubt; see the notes after the results.", "values": {"filled_shells": {"Rb 4p": {"electrons_per_atom": 6.0, "centre_eV": -9.63, "lower_mark_eV": -9.7, "upper_mark_eV": -9.6}, "Cu 3d": {"electrons_per_atom": 9.6, "centre_eV": -2.57, "lower_mark_eV": -4.3, "upper_mark_eV": -1.0}, "Zr 4d": {"electrons_per_atom": 2.4, "centre_eV": null, "lower_mark_eV": null, "upper_mark_eV": -2.0}, "Cl 3p": {"electrons_per_atom": 5.5, "centre_eV": -2.71, "lower_mark_eV": -4.4, "upper_mark_eV": -1.2}}, "shares_within_0.3_eV_of_the_valence_band_top_percent": {"Cu 3d": 61, "Cl 3p": 34, "Zr 4d": 1, "the rest": 3}, "shares_within_0.3_eV_of_the_conduction_band_bottom_percent": {"Cu 3d": 58, "Cl 3p": 38, "Zr 4d": 1, "the rest": 3}, "shares_of_the_highest_filled_state_percent": {"Cu 3d": 59, "Cl 3p": 37, "the rest": 3}, "shares_of_the_lowest_empty_state_percent": {"Cu 3d": 59, "Cl 3p": 34, "Zr 4d": 3, "the rest": 4}}, "structure": {"cell": {"a": 6.098, "b": 6.56, "c": 8.318, "alpha": 75.39, "beta": 79.84, "gamma": 85.08}, "sites": [["Rb", "1a", 0, 0, 0], ["Cu", "2i", 0.4821, 0.5229, 0.818], ["Zr", "1g", 0, 0.5, 0.5], ["Cl", "2i", 0.0906, 0.5255, 0.7779], ["Cl", "2i", 0.1674, 0.834, 0.3621], ["Cl", "2i", 0.363, 0.303, 0.4429], ["Cl", "2i", 0.4821, 0.2387, 0.0298]], "relaxed_in": "r²SCAN+U+rVV10 (U = 3 eV on Cu)", "starting_structure": "a calculated one from the Alexandria database"}, "ground_state": {"method": "r²SCAN+U+rVV10", "program": "our DFT code", "energy_above_hull_meV_per_atom": 48, "magnetic_order": "antiferromagnetic"}, "notes_on_the_results": {"notes": ["Part of Zr 4d lies far down, among the s bands, which pull its lower mark down to −12.9 eV, and can pull its centre too, which comes out at −4.22 eV, so neither is given as a value.", "The highest energy at which Rb 4p holds most of the states is −9.53 eV, and the next band begins 4.25 eV above that.", "The remaining notes are on the crystal's structure and ground state.", "The electrons with a U may settle in several states, and this is the lowest that a search found in this cell."]}, "run_times": {"this_property": ["Our DFT code, r²SCAN+U+rVV10 single point with density of states (24 atoms, 4×4×4 k-mesh, 7×7×7 k-mesh for the density of states, spin-polarised): 4.9 min on 16 vCPUs (Intel Xeon)."]}}